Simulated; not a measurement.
{"formula": "C6H8CdCl2N2", "space_group": "P2_1/m", "property": "vacancy", "of": {"defect": "N vacancy", "charge": 0}, "method": {"name": "r²SCAN+rVV10 supercell, relaxed in a fixed cell", "program": "dft", "known_error": "In 25 pure metals the vacancy's energy was 0.3 eV from the measured one on average and up to 1.1 eV off, and five vacancies other than O's in compounds with a gap were 0.2 to 1.1 eV too low; no alloy or metallic compound was checked, and of magnetic compounds only two oxides, whose O vacancies were 0.3 and 0.9 eV too high."}, "notes": ["It is in a supercell of 76 atoms that repeats every 9.7 Å.", "In the compound the chemical potential of N is at most its element's, and wherever it is lower, the vacancy costs less by as much.", "Only the neutral defect was calculated, though in a crystal with a gap a charged one may cost less.", "The remaining notes are on the crystal's structure and ground state.", "The gap in r²SCAN+rVV10 is typically 20 to 30% too narrow, by our tests."], "structure": {"cell": {"a": 6.062, "b": 7.517, "c": 9.954, "beta": 107.63}, "sites": [["N", "4f", 0.3421, 0.0587, 0.1892], ["H", "4f", 0.1741, 0.0848, 0.6068], ["H", "4f", 0.2546, 0.5779, 0.4105], ["H", "4f", 0.4015, 0.5655, 0.2211], ["H", "4f", 0.459, 0.1149, 0.1467], ["Cd", "2a", 0, 0, 0], ["C", "4f", 0.2119, 0.1576, 0.5224], ["C", "4f", 0.2573, 0.0663, 0.4125], ["C", "4f", 0.3074, 0.1568, 0.3034], ["Cl", "2e", 0.1135, 0.25, 0.8499], ["Cl", "2e", 0.7607, 0.25, 0.0827]], "relaxed_in": "r²SCAN+rVV10", "starting_structure": "a measured one from the Crystallography Open Database"}, "values": {"formation_energy_with_its_atom_put_in_its_element_eV": 2.05, "the_same_with_no_atom_moved_eV": 7.21, "element_as": "N₂ molecules", "change_of_net_moment_muB": 1.0}, "ground_state": {"method": "r²SCAN+rVV10", "program": "dft", "energy_above_hull_meV_per_atom": 137, "magnetic_order": "none"}, "notes_on_the_results": {"notes": ["Relaxing moves the nearest atoms: 2 H by between 0.34 Å inwards and 0.45 Å outwards. That counts only the distance from the site, and the whole move is up to 1.58 Å. The distances that shorten by 0.4 Å or more, to under 3.6 Å, are 2 C–H from 2.04 to 1.11 Å, 2 C–H from 3.26 to 2.14 Å, 1 C–H from 2.66 to 2.14 Å, 1 Cd–H from 5.06 to 3.56 Å, 1 Cl–H from 4.40 to 2.95 Å, 1 Cl–H from 4.29 to 3.35 Å and 12 more, which may include new bonds.", "The crystal's gap in r²SCAN+rVV10 is 3.44 eV, and the vacancy leaves 1.0 electrons in it, about 1.4 eV above the valence band, and 1.0 empty states in it, about 2.8 eV above the valence band.", "A learned potential (PET-OMat) gave DFT its first guess. It also pushed the atoms around this vacancy to look for other minima, and the lowest that it reached in that way led DFT to the same energy as another starting structure. DFT also started from the undistorted crystal, and that gave the form that counts. Also relaxed: the same site from its first guess, 1.80 eV higher (its largest move is H's 2.61 Å and its shortest new contact is H–H at 0.75 Å)."]}, "run_times": {"this_property": ["The learned potential PET-OMat, relaxations of a supercell with a vacancy (75 atoms, 1 defect position): 2.2 min on 16 vCPUs (AMD EPYC).", "r²SCAN+rVV10 relaxation in a fixed cell, 7 runs (8 k-points): from 22 s (76 atoms, 6 steps) to 70 s (75 atoms, 17 steps) on 16 vCPUs (AMD EPYC), summing to 5.2 min.", "r²SCAN+rVV10 single point, 11 runs: from 10 s (38 atoms, 36 k-points) to 36 s (75 atoms, 18 k-points, spin-polarised) on 16 vCPUs (AMD EPYC), summing to 3.9 min.", "r²SCAN+rVV10 single point (38 atoms, 16 k-points): 14 s on 4 vCPUs (AMD EPYC).", "Together these used 3.0 vCPU-hours.", "Its runs, timed or not, include those on the perfect crystal, but not any shared ones behind its element's energy."]}}